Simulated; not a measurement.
{"formula": "NbCrAl", "space_group": "Amm2", "property": "plasma frequency and Fermi velocity", "method": {"name": "r²SCAN", "program": "The DFT code and BoltzTraP2 26.3.1", "known_error": "In our tests on 28 metals, its plasma frequencies missed the measured ones by 13% in the median and were mostly too high, most of all in the magnets Fe and FeSn, at 1.7 and 2.6 times the measured."}, "notes": ["BoltzTraP2 interpolated the bands from 3312 irreducible k-points. The sums over the Fermi surface are at 300 K, without spin–orbit coupling, averaged over magnetic domains. The plasma frequency is Drude's, unscreened. All electrons are taken to have one mean free path λ, which isn't calculated. Correlations that make electrons heavier are left out.", "These are the figures of the magnetic order that is given, and can change much with that order.", "The remaining notes are on the crystal's structure and ground state.", "r²SCAN puts the magnetic metals Cr, Fe and Co too low in energy beside many of their compounds, so one that has been made can seem unstable, most of all where that element is among its competing phases.", "r²SCAN can give a metal moments that are too large, or that the real one lacks, and can choose the wrong order.", "r²SCAN's large moments on Cr made several metals' volumes over 5% too large in our tests."], "caution": "The crystal's structure or ground state is in some doubt; see the notes after the results.", "structure": {"cell": {"a": 8.344, "b": 5.044, "c": 8.675}, "sites": [["Nb", "4c", 0.1847, 0, 0], ["Nb", "4c", 0.3037, 0, 0.3326], ["Cr", "2a", 0, 0, 0.5025], ["Cr", "2b", 0.5, 0, 0.8346], ["Cr", "4d", 0, 0.2304, 0.2556], ["Al", "4c", 0.2441, 0, 0.6718], ["Al", "4e", 0.5, 0.2442, 0.08]], "relaxed_in": "r²SCAN", "starting_structure": "a calculated one from the Materials Project"}, "values": {"plasma_frequency_eV": 1.21, "rms_fermi_velocity_1e5_m_per_s": 1.44, "resistivity_times_mean_free_path_1e-16_ohm_m2": 53.1, "lowest_plasma_frequency_eV": 1.11, "highest_plasma_frequency_eV": 1.36, "resistivity_times_mean_free_path_along_best_axis_1e-16_ohm_m2": 43.8, "resistivity_times_mean_free_path_along_worst_axis_1e-16_ohm_m2": 59.5}, "ground_state": {"method": "r²SCAN", "program": "dft", "energy_above_hull_meV_per_atom": 110, "magnetic_order": "antiferromagnetic"}, "notes_on_the_results": {"notes": ["The plasma frequency is 1.36 eV along a, 1.13 along b and 1.11 along c, with a root mean square of 1.21. On their own k-mesh, these sums have 0.41 states per eV and atom at the Fermi level.", "The resistivity times λ is 43.8 × 10⁻¹⁶ Ω m² along a, 59.5 along b and 59.5 along c, with a harmonic mean of 53.1.", "The remaining notes are on the crystal's structure and ground state.", "In its magnetic order, a distortion strains the crystal by up to 0.4% and shifts atoms by up to 0.03 Å, which is averaged out in the structure that is given."]}, "run_times": {"this_property": ["r²SCAN single point with band energies, 21 runs (24 atoms, 240 k-points, spin-polarised): from 79 s (bands at 73 k-points) to 4.4 min (bands at 368 k-points) on 16 vCPUs (AMD EPYC), summing to 70 min.", "BoltzTraP2, band interpolation and Boltzmann transport, 4 runs (24 atoms, 22 bands): from 3 s (73 irreducible k-points) to 10 s (1,194 irreducible k-points) on 4 vCPUs (AMD EPYC), summing to 24 s.", "BoltzTraP2, band interpolation and Boltzmann transport (24 atoms, 22 bands, 3,312 irreducible k-points): 27 s on 32 vCPUs (AMD EPYC).", "Together these used 19 vCPU-hours."]}}